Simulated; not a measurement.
{"formula": "Co2Ni4Zn", "space_group": "C2/m", "property": "electric field gradients and quadrupole couplings", "method": {"name": "r²SCAN", "program": "our DFT code", "known_error": "In our tests on 74 crystals, none a known magnet or with a U, 83 quadrupole couplings lay typically 10% from the measured ones, but small ones can be far off, and in four salts with nearly degenerate d orbitals Fe's Mössbauer splittings were mostly 1.6 to 3 times too large."}, "notes": ["The gradients are for atoms at rest. Vzz is the tensor's principal value of largest size. A coupling is the size of eQVzz/h, for the isotope's tabulated quadrupole moment Q (Stone, IAEA, INDC(NDS)-0833, 2021). A site's number counts its element's sites in the structure's order.", "The gradients are those of the magnetic state, whose order, uneven filling of the orbitals or slight distortion can give a site a gradient or an asymmetry that the structure's symmetry forbids. Where it makes a site's atoms differ, the largest is given. An NQR line leaves out the hyperfine field of that order, which would split it.", "The remaining notes are on the crystal's structure and ground state.", "r²SCAN puts the magnetic metals Cr, Fe and Co too low in energy beside many of their compounds, so one that has been made can seem unstable, most of all where that element is among its competing phases.", "r²SCAN can give a metal moments that are too large, or that the real one lacks, and can choose the wrong order."], "caution": "Some of these results are doubtful; see the notes after them.", "structure": {"cell": {"a": 7.769, "b": 3.526, "c": 5.633, "beta": 99.34}, "sites": [["Co", "4i", 0.1478, 0, 0.4379], ["Ni", "4i", 0.2864, 0, 0.8532], ["Ni", "4i", 0.427, 0, 0.2905], ["Zn", "2a", 0, 0, 0]], "relaxed_in": "r²SCAN", "starting_structure": "a calculated one from the Alexandria database"}, "values": {"sites": {"Co": {"Vzz_1e21_V_per_m2": 1.6, "asymmetry": 0.58, "Vzz_axis": "at 51° to its shortest bond (to Co)", "isotope": "59Co", "quadrupole_coupling_size_MHz": 16.3, "highest_NQR_line_MHz": 3.37}, "Ni1": {"Vzz_1e21_V_per_m2": 1.83, "asymmetry": 0.23, "isotope": "61Ni", "quadrupole_coupling_size_MHz": 7.18, "highest_NQR_line_MHz": 3.62}, "Ni2": {"Vzz_1e21_V_per_m2": -1.1, "asymmetry": 0.47, "isotope": "61Ni", "quadrupole_coupling_size_MHz": 4.33, "highest_NQR_line_MHz": 2.24}, "Zn": {"Vzz_1e21_V_per_m2": 0.78, "asymmetry": 0.21, "isotope": "67Zn", "quadrupole_coupling_size_MHz": 2.32, "highest_NQR_line_MHz": 0.689}}}, "ground_state": {"method": "r²SCAN", "program": "our DFT code", "energy_above_hull_meV_per_atom": 55, "magnetic_order": "ferromagnetic"}, "notes_on_the_results": {"notes": ["By Löwdin's projections, Co's d orbitals hold 7.76 electrons, and dxy + dx²−y² − (dxz + dyz)/2 − dz² is +0.03, with z along the axis of Vzz. These counts move charge from anions to cations, so they compare only between sites with like neighbours, and to about 0.03 electron. A positive imbalance makes Vzz more positive, but uneven p orbitals, which aren't counted, often outweigh it.", "The gradient at Ni1 and Ni2 is less sure than the known error says. In our repeats of gradients over 0.3 × 10²¹ V/m² that passed our other checks, our DFT code's and VASP's sizes differed by over a quarter at 17 of 48 sites of Ni and 12 of 44 of Ir, against 4% of all others.", "At Ni1, Ni2 and Zn, a coarser mesh of k-points may change the gradient by up to a quarter, or by 0.04 × 10²¹ V/m² where it is small."]}, "run_times": {"this_property": ["Our DFT code, r²SCAN single point with electric field gradients, 2 runs (7 atoms, spin-polarised): 74 s (2,688 k-points) and 2.3 min (5,400 k-points) on 16 vCPUs (AMD EPYC).", "Our DFT code, r²SCAN single point (7 atoms, 1,280 k-points, spin-polarised): 46 s on 16 vCPUs (AMD EPYC).", "Together these used 69 vCPU-minutes."]}}